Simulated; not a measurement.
{"formula": "Na2CaCeTe4", "space_group": "P2/m", "property": "refractive index and optical absorption", "method": {"name": "r²SCAN+rVV10 by independent particles, moved to HSE06's gap, without excitons, local fields, phonons or spin–orbit coupling", "program": "dft", "known_error": "In our tests on 54 crystals with direct gaps over 1.2 eV, it missed the refractive index measured below the gap by 3% on average, while Abbe numbers were about a quarter too high, and absorption near the edge was often only half the measured."}, "notes": ["The onsets share the error of HSE06's gap. In our three tests on gaps that end in an empty f level, HSE06 without spin–orbit coupling lay 0 to 1.1 eV above the measured optical gap.", "Coordinates of k are in the reciprocal axes of the conventional cell.", "The remaining notes are on the crystal's structure and ground state.", "r²SCAN leaves the 4f electron of trivalent Ce at the Fermi level, which can make an insulator a metal. A partly filled 4f shell has several states in r²SCAN, and a calculation can end in one that is up to 0.1 eV per atom above the lowest.", "Without spin–orbit coupling, a narrow gap in r²SCAN+rVV10 of a compound of Sb, Te, Hg or Tl can be too wide as well as too narrow.", "With spin–orbit coupling a gap in r²SCAN+rVV10 is usually too narrow, so it needn't be nearer the real one than the gap without."], "caution": "Some of these results are doubtful; see the notes after them.", "structure": {"cell": {"a": 7.72, "b": 4.513, "c": 7.79, "beta": 109.2}, "sites": [["Na", "1a", 0, 0, 0], ["Na", "1e", 0.5, 0.5, 0], ["Ca", "1f", 0, 0.5, 0.5], ["Ce", "1g", 0.5, 0, 0.5], ["Te", "2m", 0.2547, 0, 0.7376], ["Te", "2n", 0.2608, 0.5, 0.2621]], "relaxed_in": "r²SCAN+rVV10", "starting_structure": "a calculated one from the Alexandria database"}, "values": {"refractive_index_at_long_wavelengths": 2.69, "electronic_permittivity": 7.25, "refractive_index_at_589_nm": 3.66, "refractive_index_at_589_nm_by_polarisation": {"at 30° from c": 3.28, "along b": 3.8, "at 11° from a": 3.88}, "birefringence_at_long_wavelengths": 0.249, "birefringence_at_589_nm": 0.603, "abbe_number": null, "onset_of_direct_absorption_at_1_per_μm_eV": 1.6, "onset_above_band_gap_eV": 0.42, "onset_of_direct_absorption_at_10_per_μm_eV": 1.98, "direct_absorption_at_589_nm_per_μm": 23, "efficiency_of_an_ideal_solar_cell_0.5_μm_thick_by_direct_absorption_percent": 21.2}, "ground_state": {"method": "r²SCAN+rVV10", "program": "dft", "energy_above_hull_meV_per_atom": 33, "magnetic_order": "none"}, "notes_on_the_results": {"notes": ["Every transition is moved up by 0.83 eV, which makes the least direct gap 1.46 eV, as in HSE06. The band gap in HSE06 is 1.18 eV, and without phonons nothing is absorbed between the two.", "The transition across r²SCAN+rVV10's least direct gap, at a point near k = (0.25, 0, −0.13), is forbidden or nearly so: its Kane energy 2|p|²/m is under 0.01 eV. The first transition at that point whose mean Kane energy is 1 eV or more lies 2.29 eV higher.", "Some polarisation reaches 1 per μm at 1.56 eV, and at 1.64 eV all of them do, a spread of 0.08 eV. The first polarisation lies at 51° from a and the last nearly perpendicular to the ab plane, 34° apart.", "Up to 8 eV, the mean ε₂, smoothed by 0.1 eV, has peaks of 7.9 at 2.2 eV, 6.8 at 4.2 eV and 9.6 at 6.5 eV.", "Light of 589 nm lies above the direct gap, so the index there is the real part of a complex one, which we haven't tested and which can change fast with the wavelength. The mean index doesn't rise from 656 nm to 486, where it is 3.41 and 2.53, so it has no Abbe number.", "Sunlight (AM1.5G) offers 41.0 mA/cm² above the band gap of 1.18 eV, of which a film 500 nm thick on a mirror, with no reflection at its front, absorbs 26.4 by direct transitions. With only the radiative loss of a perfect absorber with that gap, a film's efficiency would be 21.2%. That is as uncertain as the absorption near the edge.", "The shift exceeds the gap that it corrects, so the strength of the absorption near the edge is uncertain. If p, d or f levels of Te form a band edge, spin–orbit coupling mixes them, which can brighten a weak or forbidden transition, though not one that parity forbids, and can shrink the spread between polarisations. r²SCAN+rVV10 misplaces the f levels of Ce, so the transitions from or to them are unreliable.", "Spin–orbit coupling, which is left out, narrows the least direct gap by 0.22 eV, and may move the onsets by as much.", "The remaining notes are on the crystal's structure and ground state.", "Its Ce comes out tetravalent, with no moment, which is doubtful in a compound without N, O, F or Cl: in our tests Ce was trivalent in all 30 such compounds that had a gap and a measured structure, though most of their formulas ask for that. So the real crystal, if it exists, may have moments on Ce, and then a narrower gap or none, whatever the method's usual error."]}, "run_times": {"this_property": ["HSE06 single point with band energies, 2 runs (8 atoms, 54 k-points): 66 s (bands at 1 k-point) and 4.1 min (bands at 10 k-points) on 16 vCPUs (Intel Xeon).", "r²SCAN+rVV10 single point with independent-particle optics (8 atoms, 120 k-points, 60-point k-mesh for the optics, 114 bands, k·p interpolation between the k-points): 1.8 min on 4 vCPUs (Intel Xeon).", "r²SCAN+rVV10 single point with independent-particle optics (8 atoms, 120 k-points, 1 k-point for the optics, 31 empty bands): 66 s on 4 vCPUs (Intel Xeon).", "Together these used 95 vCPU-minutes."]}}